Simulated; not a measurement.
{"series": "Interstitial Zr at the dislocations of Si", "what_changes": "the dislocation", "about": "These values are gathered from the members' own records, and the series may have further members that aren't given here. A pair of members is compared in the methods that have both. The methods disagree on it if two put it in opposite orders, each by more than any stated margin, and it's otherwise too close to tell if one is within that margin. Signs are counted likewise. A percentage is null where the mean size is within the margin. Agreement between methods doesn't show that they're right.", "quantities": [{"quantity": "the binding energy at the best place found, with the Fermi level at mid-gap unless a note says otherwise, in eV (positive for attraction)", "methods_and_checks": ["Plane-wave PAW DFT, on periodic arrays of dislocations 1 to 4 nm apart. r²SCAN relaxed the structures, and the other methods are single points. This kind of calculation missed its small check against measurements. In Si, r²SCAN binds neutral O 44% and neutral B 90% more strongly than measured, and neutral Au 53% more weakly, though measurements average over sites. A weaker check of sites, mostly against images of nitride alloys, passed with 9 of 10: in eight cases in GaN, AlN and diamond (four from one experiment) r²SCAN puts the solute on the observed side of the core, as its size alone would, and in GaN it picks the dislocation that gathers more Al, but not the one that gathers more Mg. Binding energies in other hosts, and the charge levels, are unchecked."], "members": [{"member": "30° Shockley partial", "note": "Its charge is +1 at the core and +1 in the perfect crystal.", "r²SCAN": 0.79, "HSE06": 0.71, "dielectric-dependent r²SCAN hybrid": 0.76}, {"member": "90° Shockley partial (double period)", "note": "Its charge is +1 at the core and +1 in the perfect crystal.", "r²SCAN": 0.96, "HSE06": 0.94, "dielectric-dependent r²SCAN hybrid": 0.93}, {"member": "90° Shockley partial (single period)", "note": "Its charge is +1 at the core and +1 in the perfect crystal. Its record lists doubts.", "r²SCAN": 1.26, "HSE06": 1.25, "dielectric-dependent r²SCAN hybrid": 1.23}, {"member": "Frank partial of interstitial type", "note": "Its charge is 0 at the core and +1 in the perfect crystal.", "r²SCAN": 1.77, "HSE06": 1.66, "dielectric-dependent r²SCAN hybrid": 1.74}, {"member": "Frank partial of vacancy type", "note": "Its charge is 0 at the core and +1 in the perfect crystal.", "r²SCAN": 1.81, "HSE06": 1.78, "dielectric-dependent r²SCAN hybrid": 1.81}, {"member": "perfect 60° dislocation (glide set)", "note": "Its charge is +1 at the core and +1 in the perfect crystal. In r²SCAN the clean cell would itself take up charge at that Fermi level, so the neutral line isn't the true reference there.", "r²SCAN": 1.53, "HSE06": 1.42, "dielectric-dependent r²SCAN hybrid": 1.51}, {"member": "Lomer edge dislocation", "note": "Its charge is 0 at the core and +1 in the perfect crystal. Its record lists doubts.", "r²SCAN": 1.88, "HSE06": 1.74, "dielectric-dependent r²SCAN hybrid": 1.86}, {"member": "perfect screw dislocation (glide set)", "note": "Its charge is 0 at the core and +1 in the perfect crystal.", "r²SCAN": 1.73, "HSE06": 1.62, "dielectric-dependent r²SCAN hybrid": 1.69}], "agreement": {"margin": 0.03, "all methods": {"on_each_member's_sign": {"agree": 8, "disagree": 0}, "on_each_pair's_order": {"agree": 27, "disagree": 1}}, "HSE06 against r²SCAN": {"on_each_member's_sign": {"agree": 8, "disagree": 0}, "on_each_pair's_order": {"agree": 27, "disagree": 1}, "mean_difference": -0.0763, "mean_absolute_difference_as_percent_of_the_mean_size": 5.2, "mean_absolute_difference_in_changes_between_members_as_percent_of_their_mean_size": 12.0}, "dielectric-dependent r²SCAN hybrid against r²SCAN": {"on_each_member's_sign": {"agree": 8, "disagree": 0}, "on_each_pair's_order": {"agree": 28, "disagree": 0}, "mean_difference": -0.025, "mean_absolute_difference_as_percent_of_the_mean_size": 1.7, "mean_absolute_difference_in_changes_between_members_as_percent_of_their_mean_size": 2.6}}}]}